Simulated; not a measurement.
{"formula": "Ca3MgZn3", "space_group": "C2/m", "property": "optical response and colour of a metal", "method": {"name": "r²SCAN", "program": "dft", "known_error": "In our tests on 21 metals, its reflectance near 633 nm missed the measured one by 4 percentage points in the median, but by 19 to 28 in copper, TiN and AuAl₂, and in an earlier test by 38 in VN."}, "notes": ["The spectrum is that of independent particles, without local fields or spin–orbit coupling. The free electrons' damping isn't calculated, but taken as 0.1 eV. The transitions between bands are smeared by 0.1 eV, and their lifetimes, which would smooth peaks and dips, are left out.", "A reflectance is a flat surface's at normal incidence, and the colour is that of its mirror reflection in daylight. They and ε are means over polarisations. The film is free-standing and has that mean ε, and the sunlight is AM1.5G. The sphere is far smaller than the wavelength, and a value for a range is a mean over photon energy.", "The lowest plasmon is taken as the first energy at which ε₁ rises through zero with an ε₂ under 2, or under 5 if that zero is sharp. The strongest peak of energy loss can lie far higher. Over 8 eV ε₁ often grazes zero, so the plasmon can be many eV wide, and another zero could have counted. Its energy hasn't been tested against measurement."], "structure": {"cell": {"a": 11.922, "b": 4.363, "c": 14.825, "beta": 110.48}, "sites": [["Ca", "4i", 0.0116, 0, 0.3722], ["Ca", "4i", 0.1105, 0, 0.9243], ["Ca", "4i", 0.2393, 0, 0.2263], ["Mg", "4i", 0.2604, 0, 0.5862], ["Zn", "4i", 0.3881, 0, 0.458], ["Zn", "4i", 0.406, 0, 0.924], ["Zn", "4i", 0.4606, 0, 0.7713]], "relaxed_in": "r²SCAN", "starting_structure": "a calculated one from the Alexandria database"}, "values": {"unscreened_plasma_energy_of_free_electrons_eV": 4.06, "least_unscreened_plasma_energy_over_polarisations_eV": 3.38, "polarisation_of_plasmon_and_onset": "in the direction in which the crystal conducts best", "lowest_plasmon_eV": 10.71, "interband_onset_eV": null, "reflectance_percent": {"450 nm": 70, "550 nm": 76, "633 nm": 78, "650 nm": 78}, "permittivity_at_633_nm": {"ε1": -13, "ε2": 7.7}, "interband_ε2": {"0.5 eV": 110, "0.75 eV": 50, "1 eV": 29, "1.25 eV": 21, "1.5 eV": 13, "2 eV": 7.2, "3 eV": 3.2, "5 eV": 3.8}, "plasmonic_quality_−ε1/ε2_at_633_nm": 1.7, "colour_CIELAB": {"L*": 90, "a*": -1, "b*": 5, "C*": 5}, "sunlight_absorbed_by_an_opaque_piece_percent": 22, "daylight_through_a_10_nm_film_percent": 46, "width_of_hyperbolic_range_eV": 0.0, "absorption_of_a_small_sphere_in_water_um2_per_um3": {"400 to 700 nm": 38, "700 to 1350 nm": 3.3}, "mean_interband_ε2_from_800_to_2500_nm": 38}, "ground_state": {"method": "r²SCAN", "program": "dft", "energy_above_hull_meV_per_atom": 23, "magnetic_order": "none"}, "notes_on_the_results": {"notes": ["The free electrons' plasma energy is 4.06 eV (4.7 along b, 4.0 at 41° from c and 3.4 at 21° from a). The plasmon is given for light polarised in the direction in which the crystal conducts best. That polarisation's ε₁ first rises through zero at 4.29 eV, but with an ε₂ of 3.1 that is too damped to count as a plasmon. With such a loss a zero counts only if its width is under a fifth of its energy, and this one's width is 3.12 eV. The lowest zero that is sharp, or has little loss, is the plasmon at 10.71 eV.", "Up to 8 eV, the mean ε₂ of the transitions between bands has a local peak of 4.0 at 5.5 eV. For light polarised in the direction in which the crystal conducts best, the ε₂ of the transitions between bands is already over 1 at 0.3 eV, the lowest energy that is looked at, so no onset is given. A clear window, in which it stays under 1 just above the plasmon, is looked for only where the plasmon lies under 5 eV.", "At 633 nm, depending on the polarisation, the reflectance runs from 74 to 81%, a contrast of 6 points by the unrounded values.", "Between 0.5 and 5 eV, a small sphere of it in water absorbs with its most prominent peak at 3.33 eV, where its cross-section for each volume is 139 μm² per μm³ and ε is −3.7 + 2.3i for the polarisation that absorbs most. The sphere's plasmon needs ε₁ near −3.5 and a small ε₂.", "From 4.29 eV to 5.02 eV, ε₁ is negative for one polarisation and positive for another. But to count as hyperbolic it has to be larger in size than ε₂ in both, and no such range is 0.05 eV wide. Within that stretch it comes nearest at 4.44 eV, where ε is −0.39 + 2.8i at 7° from c and 0.22 + 3.5i along b."]}, "run_times": {"this_property": ["r²SCAN single point with independent-particle optics (14 atoms, 200 k-points, 100-point k-mesh for the optics, 209 bands, k·p interpolation between the k-points): 1.9 min on 16 vCPUs (AMD EPYC)."]}}